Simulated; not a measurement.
{"material": "amorphous SiO₂/largely crystalline HfO₂ with an oxide layer of 75% Pb and 25% Ta", "family": "dipole layers between amorphous silica and largely crystalline hafnia", "design": {"dopant": "Pb", "codopant": "Ta", "share": 25}, "added_cations_1e14_per_cm2": {"Pb": 5.44, "Ta": 1.81}, "method": "Learned potentials made this structure. NEP89 quenched the two films, and PET-MAD relaxed them, and then, with every mass set to 25 u, melted the middle of the stack at 5000 K, held it at 3200 K for 4.5 ps, cooled it to 1400 K in 9 ps and then to 100 K, and relaxed it. r²SCAN at 500 eV (PAW, Γ point, dipole correction) then relaxed it for up to 12 steps, towards 0.12 eV/Å. Atoms tagged 0 stayed where the potentials put them, and those tagged 2 moved as one body. The undoped stacks' and crystalline oxides' values were calculated beforehand in the DFT code, with the same PAW files. A threshold shift is the vacuum step of a blank, which is the same stack with a layer of HfO₂, less this stack's.", "check_against_measurements": "This method missed its check: for six elements, differences between mean shifts were 0.32 V off, where 0.25 was allowed and predicting no change gives 0.44. That supports a large change's direction, and not its size. The other quantities are unchecked. No measured shift was compared for Pb.", "limits": "There is no silicon channel, gate metal or fixed charge, and the layer was put at the interface by hand. The potentials have no explicit long-range electrostatics. PET-MAD's energies favour large dipoles more than r²SCAN's do, so it probably exaggerates differences between layers. The slab's free faces can set its gap. The melt's height is fixed by an assumed volume for each oxide, which the added thickness mostly repeats.", "note": "This is one small glass. Its step scatters from glass to glass by 0.6 to 1.2 V, depending on the layer, so only the mean of many is a prediction. A state's shares are as the DFT code divides it among the atoms, and another division would give other shares.", "zero_of_the_shifts": "The blank only adds HfO₂ to HfO₂, which should shift nothing, yet its vacuum step lies 0.26 ± 0.05 V from that of the stack with no layer, for an unknown cause. So the zero of these shifts is unsure by about that much, and those from the blank were mostly more negative than the measured ones.", "threshold_shift_of_all_cells_V": {"mean": -0.718, "standard_error": 0.073, "cells": 128, "mean_from_the_stack_with_no_layer": -0.453}, "r2SCAN": {"vacuum_step_hafnia_less_silica_eV": -0.543, "slab_gap_eV": 3.041, "highest_filled_state_shares": {"Si": 0.0, "O": 0.83, "Hf": 0.04, "Pb": 0.13, "Ta": 0.0}, "lowest_empty_state_shares": {"Si": 0.02, "O": 0.29, "Hf": 0.01, "Pb": 0.68, "Ta": 0.01}, "threshold_shift_V": -1.151, "largest_force_left_eV_per_angstrom": 0.511, "dopants": {"Pb": {"effective_coordination_number": 3.32, "oxygen_bond_angstrom": 2.341, "share_of_its_oxygens_on_Si": 0.61, "share_of_its_oxygens_on_Hf": 0.44}, "Ta": {"effective_coordination_number": 5.42, "oxygen_bond_angstrom": 1.986, "share_of_its_oxygens_on_Si": 0.17, "share_of_its_oxygens_on_Hf": 0.92}}, "Si_O_Si_bridges": 40, "oxygens_on_one_Si": 16, "O_O_bonds": 0}, "structure_from_the_learned_potentials": {"cell_angstrom": [10.5, 10.5, 30.0], "elements": "Si O O O O O Si O O O O O Si Si O Si O O O Si O O O Si O Si Si Si O O Si Si O Si Si Si O O O Si Si O Si O O Si O O O O O Si O Si O O O O Si O Si O Si O O O O O O O O O O O O O O O Hf Hf O O O O O Hf Hf Hf Hf O O O O O O O Hf O Hf Hf O Hf O Hf Hf O O O O O Hf O O O O O O Hf O O O Hf O O Hf Hf O Hf O O Hf O Hf Hf O Hf O O O O O O Hf Hf Pb O O O Pb O O O Pb O Pb O O O O Pb Ta Pb Ta", "tags": "1101111100111111100001001000011101100010000010000010101010100010111001111112221212212121112122112122222122211121121221121211111222122122111222111111111111111111111", "positions_angstrom": [[0.244, 2.726, 11.492], [1.04, 8.748, 20.537], [5.498, 1.942, 7.91], [5.356, 6.377, 10.66], [10.233, 2.26, 12.945], [4.657, 8.758, 11.668], [1.939, 6.311, 9.414], [3.1, 9.409, 14.342], [8.62, 5.064, 6.81], [3.021, 6.167, 8.117], [1.632, 10.244, 12.301], [9.741, 3.964, 11.099], [5.832, 7.923, 10.963], [4.048, 5.712, 11.374], [0.491, 3.606, 15.121], [8.147, 6.68, 12.501], [4.004, 4.22, 10.668], [2.45, 4.68, 5.908], [6.457, 4.384, 8.139], [3.416, 8.642, 6.371], [3.221, 0.674, 7.55], [8.443, 5.657, 9.3], [1.993, 8.897, 7.167], [6.089, 3.212, 7.088], [1.036, 4.422, 17.558], [8.752, 9.887, 7.432], [2.376, 6.126, 6.602], [6.188, 8.374, 7.922], [5.011, 3.895, 6.084], [3.692, 1.674, 10.033], [10.492, 4.651, 16.317], [3.474, 2.786, 11.309], [9.232, 0.253, 6.133], [9.696, 5.395, 10.328], [0.206, 2.126, 14.508], [0.744, 7.982, 7.694], [3.233, 3.182, 7.903], [9.786, 8.64, 7.605], [1.13, 7.726, 9.236], [7.53, 5.58, 7.926], [8.826, 3.444, 6.712], [0.48, 1.343, 7.75], [0.002, 1.269, 6.191], [3.533, 9.895, 5.341], [0.218, 6.19, 15.767], [3.462, 3.5, 6.304], [7.404, 2.807, 6.24], [4.726, 8.61, 7.305], [8.807, 0.345, 8.752], [3.287, 2.171, 5.397], [5.102, 7.613, 15.319], [3.953, 1.818, 8.452], [0.488, 9.121, 14.481], [2.821, 0.724, 5.944], [1.858, 2.959, 11.529], [9.991, 2.781, 5.784], [4.076, 5.682, 12.94], [9.069, 2.975, 8.254], [5.001, 10.112, 17.352], [6.768, 6.92, 7.504], [9.789, 1.638, 8.811], [0.836, 6.633, 6.764], [1.708, 10.101, 13.906], [7.237, 9.408, 7.258], [4.514, 2.415, 12.443], [10.408, 1.682, 10.29], [3.452, 6.025, 16.786], [3.229, 7.18, 5.69], [1.272, 0.677, 5.43], [0.663, 5.314, 9.55], [2.732, 6.506, 10.786], [6.174, 8.583, 9.507], [9.469, 6.502, 11.491], [8.97, 5.5, 20.996], [0.915, 9.809, 17.249], [10.131, 5.408, 24.61], [2.074, 5.414, 24.649], [7.642, 3.666, 22.841], [0.271, 0.168, 20.567], [0.926, 0.159, 24.23], [7.394, 5.276, 12.719], [10.168, 3.658, 22.652], [2.075, 8.908, 24.649], [8.962, 7.028, 18.847], [4.875, 5.42, 24.591], [9.794, 7.859, 15.351], [3.506, 8.913, 23.115], [10.311, 3.728, 20.59], [2.376, 5.501, 18.617], [6.178, 5.243, 20.563], [4.877, 1.919, 24.593], [1.016, 5.29, 20.271], [10.168, 7.16, 22.653], [4.917, 7.165, 22.632], [9.543, 1.453, 15.41], [8.976, 1.834, 21.007], [8.759, 5.416, 23.137], [4.591, 0.63, 18.556], [8.758, 1.916, 23.137], [0.926, 7.161, 24.232], [7.644, 7.168, 22.842], [6.167, 0.168, 24.224], [4.876, 8.917, 24.589], [2.121, 8.905, 18.576], [0.927, 3.66, 24.232], [2.388, 0.16, 22.831], [4.916, 3.663, 22.636], [9.503, 10.483, 19.03], [8.825, 3.65, 19.266], [2.104, 0.128, 19.571], [6.168, 3.667, 24.224], [5.354, 0.402, 16.033], [6.933, 0.045, 19.798], [7.316, 5.418, 24.654], [0.855, 2.157, 20.058], [2.39, 3.663, 22.834], [10.131, 8.916, 24.609], [7.911, 8.856, 19.102], [8.019, 1.452, 17.657], [2.078, 1.909, 24.649], [6.223, 2.106, 20.799], [6.168, 7.168, 24.221], [6.713, 7.563, 19.956], [8.935, 4.471, 16.7], [4.946, 7.042, 20.609], [7.623, 5.416, 19.203], [8.652, 7.318, 13.903], [3.507, 1.912, 23.117], [7.318, 1.919, 24.659], [7.64, 0.169, 22.843], [4.864, 3.672, 20.421], [7.316, 8.919, 24.655], [3.506, 5.415, 23.117], [4.97, 0.354, 20.541], [2.387, 7.163, 22.83], [8.758, 8.918, 23.135], [1.126, 7.168, 18.582], [3.534, 3.833, 18.905], [3.75, 1.921, 21.0], [4.915, 0.166, 22.636], [10.136, 1.91, 24.605], [10.166, 0.156, 22.65], [10.345, 7.104, 20.37], [9.657, 0.201, 16.995], [2.384, 1.955, 18.21], [3.718, 9.043, 17.248], [6.481, 3.418, 18.735], [7.182, 7.834, 11.843], [5.305, 9.742, 14.094], [8.744, 8.989, 16.707], [8.986, 8.798, 20.922], [1.483, 1.11, 14.563], [7.182, 3.133, 16.356], [4.175, 8.974, 20.926], [2.961, 6.875, 14.499], [3.706, 5.401, 21.015], [6.091, 8.92, 17.774], [3.801, 7.138, 18.943], [6.34, 6.065, 17.656], [2.806, 9.604, 10.637], [7.668, 1.958, 19.518], [6.531, 3.587, 11.683], [4.94, 7.192, 17.124]]}, "structure_after_r2SCAN": {"cell_angstrom": [10.5, 10.5, 30.0], "elements": "Si O O O O O Si O O O O O Si Si O Si O O O Si O O O Si O Si Si Si O O Si Si O Si Si Si O O O Si Si O Si O O Si O O O O O Si O Si O O O O Si O Si O Si O O O O O O O O O O O O O O O Hf Hf O O O O O Hf Hf Hf Hf O O O O O O O Hf O Hf Hf O Hf O Hf Hf O O O O O Hf O O O O O O Hf O O O Hf O O Hf Hf O Hf O O Hf O Hf Hf O Hf O O O O O O Hf Hf Pb O O O Pb O O O Pb O Pb O O O O Pb Ta Pb Ta", "tags": "1101111100111111100001001000011101100010000010000010101010100010111001111112221212212121112122112122222122211121121221121211111222122122111222111111111111111111111", "positions_angstrom": [[0.304, 2.824, 11.383], [1.874, 9.237, 20.198], [5.498, 1.942, 7.91], [5.491, 6.34, 10.5], [10.464, 2.442, 12.902], [4.69, 8.578, 11.733], [1.971, 6.292, 9.425], [3.477, 9.814, 14.244], [8.62, 5.064, 6.81], [3.021, 6.167, 8.117], [1.833, 10.434, 12.239], [9.749, 4.011, 11.035], [5.906, 7.877, 10.932], [4.258, 5.543, 11.181], [1.025, 4.131, 14.717], [8.348, 6.899, 12.521], [4.194, 4.045, 10.552], [2.45, 4.68, 5.908], [6.457, 4.384, 8.139], [3.416, 8.642, 6.371], [3.221, 0.674, 7.55], [8.451, 5.725, 9.278], [1.993, 8.897, 7.167], [6.089, 3.212, 7.088], [1.823, 4.923, 17.097], [8.752, 9.887, 7.432], [2.376, 6.126, 6.602], [6.188, 8.374, 7.922], [5.011, 3.895, 6.084], [3.707, 1.562, 10.013], [11.176, 5.168, 15.973], [3.507, 2.711, 11.248], [9.232, 0.253, 6.133], [9.702, 5.446, 10.294], [0.697, 2.588, 14.345], [0.744, 7.982, 7.694], [3.233, 3.182, 7.903], [9.786, 8.64, 7.605], [1.194, 7.734, 9.242], [7.53, 5.58, 7.926], [8.826, 3.444, 6.712], [0.48, 1.343, 7.75], [0.002, 1.269, 6.191], [3.533, 9.895, 5.341], [0.887, 6.697, 15.375], [3.462, 3.5, 6.304], [7.404, 2.807, 6.24], [4.726, 8.61, 7.305], [8.807, 0.345, 8.752], [3.287, 2.171, 5.397], [5.776, 8.132, 14.903], [3.953, 1.818, 8.452], [0.812, 9.71, 14.609], [2.821, 0.724, 5.944], [1.909, 3.08, 11.292], [9.991, 2.781, 5.784], [4.49, 5.428, 12.768], [9.069, 2.975, 8.254], [5.846, 10.601, 16.959], [6.768, 6.92, 7.504], [9.789, 1.638, 8.811], [0.836, 6.633, 6.764], [2.077, 10.502, 13.836], [7.237, 9.408, 7.258], [4.301, 2.222, 12.505], [10.404, 1.696, 10.287], [4.185, 6.564, 16.369], [3.229, 7.18, 5.69], [1.272, 0.677, 5.43], [0.664, 5.344, 9.502], [2.855, 6.316, 10.768], [6.141, 8.642, 9.5], [9.576, 6.583, 11.442], [9.836, 5.925, 20.636], [1.832, 10.404, 17.179], [11.01, 5.855, 24.265], [2.953, 5.861, 24.304], [8.521, 4.113, 22.496], [1.202, 0.669, 20.264], [1.805, 0.606, 23.885], [7.648, 5.566, 13.016], [11.048, 4.105, 22.308], [2.954, 9.355, 24.304], [9.815, 7.435, 18.495], [5.755, 5.867, 24.246], [10.186, 8.222, 15.196], [4.386, 9.36, 22.77], [11.126, 4.168, 20.241], [3.164, 5.951, 18.198], [7.028, 5.668, 20.154], [5.756, 2.366, 24.248], [1.84, 5.704, 19.849], [11.047, 7.607, 22.308], [5.796, 7.612, 22.288], [10.169, 2.051, 15.449], [9.846, 2.285, 20.69], [9.638, 5.863, 22.792], [5.544, 1.162, 18.151], [9.638, 2.363, 22.792], [1.806, 7.608, 23.887], [8.524, 7.615, 22.497], [7.046, 0.615, 23.88], [5.755, 9.364, 24.244], [3.062, 9.35, 18.392], [1.807, 4.107, 23.887], [3.267, 0.607, 22.486], [5.795, 4.11, 22.291], [10.33, 10.976, 18.805], [9.642, 4.041, 18.926], [3.194, 0.602, 19.399], [7.048, 4.114, 23.879], [6.134, 0.858, 15.592], [7.69, 0.409, 19.589], [8.195, 5.865, 24.309], [1.703, 2.6, 19.649], [3.27, 4.11, 22.489], [11.011, 9.363, 24.264], [8.722, 9.322, 18.819], [8.712, 1.72, 17.435], [2.957, 2.356, 24.304], [7.02, 2.53, 20.466], [7.048, 7.615, 23.876], [7.534, 7.951, 19.529], [9.644, 5.055, 16.487], [5.798, 7.449, 20.257], [8.473, 5.852, 18.781], [9.01, 7.758, 13.729], [4.387, 2.36, 22.772], [8.198, 2.366, 24.314], [8.52, 0.616, 22.498], [5.695, 4.126, 20.052], [8.195, 9.366, 24.31], [4.386, 5.862, 22.772], [5.677, 0.789, 20.173], [3.267, 7.61, 22.485], [9.638, 9.366, 22.79], [1.99, 7.664, 18.259], [4.364, 4.331, 18.517], [4.573, 2.426, 20.666], [5.794, 0.613, 22.291], [11.015, 2.357, 24.26], [11.046, 0.603, 22.305], [11.17, 7.549, 20.023], [10.525, 0.57, 16.797], [3.263, 2.353, 17.878], [4.544, 9.562, 16.927], [7.321, 3.831, 18.38], [7.288, 7.892, 11.752], [5.599, 10.386, 13.66], [9.483, 9.382, 16.689], [9.81, 9.164, 20.586], [1.961, 1.559, 14.378], [8.024, 3.45, 16.144], [4.978, 9.373, 20.55], [3.658, 7.328, 14.232], [4.569, 5.841, 20.674], [6.902, 9.383, 17.363], [4.664, 7.566, 18.553], [7.134, 6.547, 17.215], [2.93, 9.59, 10.624], [8.474, 2.35, 19.252], [6.192, 3.918, 13.002], [5.748, 7.705, 16.738]]}, "run_times": ["melt and quench of 2 cells with the learned potential PET-MAD, 64 runs (163 atoms): 2,686 to 6,185 s each on 4 vCPUs (AMD EPYC).", "r²SCAN relaxation, 128 runs (163 atoms): 104 to 767 s each on 16 vCPUs (AMD EPYC, Intel Xeon).", "HSE06 single point, 4 runs (163 atoms): 394 to 766 s each on 16 vCPUs (AMD EPYC, Intel Xeon)."]}